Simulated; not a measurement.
{"material": "amorphous SiO₂/largely crystalline HfO₂ with an oxide layer of 50% Gd and 50% La", "family": "dipole layers between amorphous silica and largely crystalline hafnia", "design": {"dopant": "La", "codopant": "Gd", "share": 50}, "added_cations_1e14_per_cm2": {"Gd": 3.63, "La": 3.63}, "method": "Learned potentials made this structure. NEP89 quenched the two films, and PET-MAD relaxed them, and then, with every mass set to 25 u, melted the middle of the stack at 5000 K, held it at 3200 K for 4.5 ps, cooled it to 1400 K in 9 ps and then to 100 K, and relaxed it. r²SCAN in VASP at 420 eV (PAW, Γ point, dipole correction) then relaxed it for up to 12 steps, towards 0.12 eV/Å. Atoms tagged 0 stayed where the potentials put them, and those tagged 2 moved as one body. A threshold shift is the vacuum step of a blank, which is the same stack with a layer of HfO₂, less this stack's. The learned potential is poor for open 4f shells, so it melted Y in place of Gd, and only the DFT relaxation tells the two apart. There Gd is trivalent, with its 4f electrons held in the core, so their levels are left out of the gap. Our DFT code has no PAW file of Eu, Gd or Yb with 4f in the core, so VASP calculated these cells. The undoped ones are our DFT code's.", "check_against_measurements": "This method missed its check: for six elements, differences between mean shifts were 0.32 V off, where 0.25 was allowed and predicting no change gives 0.44. That supports a large change's direction, and not its size. The other quantities are unchecked. Measured with Gd alone, in other stacks: about −0.35 V from a cap of unknown dose, though +0.11 V without the gate's silicon overlayer (Caraveo-Frescas et al., Applied Physics Letters, 2012).", "limits": "There is no silicon channel, gate metal or fixed charge, and the layer was put at the interface by hand. The potentials have no explicit long-range electrostatics. PET-MAD's energies favour large dipoles more than r²SCAN's do, so it probably exaggerates differences between layers. The slab's free faces can set its gap. The melt's height is fixed by an assumed volume for each oxide, which the added thickness mostly repeats.", "note": "This is one small glass. Its step scatters from glass to glass by 0.6 to 1.2 V, depending on the layer, so only the mean of many is a prediction. A state's shares are of its weight inside VASP's PAW spheres, and another division would give other shares.", "zero_of_the_shifts": "The blank only adds HfO₂ to HfO₂, which should shift nothing, yet its vacuum step lies 0.26 ± 0.05 V from that of the stack with no layer, for an unknown cause. So the zero of these shifts is unsure by about that much, and those from the blank were mostly more negative than the measured ones.", "threshold_shift_of_all_cells_V": {"mean": -0.617, "standard_error": 0.077, "cells": 128, "mean_from_the_stack_with_no_layer": -0.352}, "r2SCAN": {"vacuum_step_hafnia_less_silica_eV": 0.218, "slab_gap_eV": 3.832, "highest_filled_state_shares": {"O": 0.94, "Si": 0.0, "Hf": 0.05, "Gd": 0.01, "La": 0.0}, "lowest_empty_state_shares": {"O": 0.42, "Si": 0.26, "Hf": 0.03, "Gd": 0.09, "La": 0.19}, "threshold_shift_V": -1.225, "largest_force_left_eV_per_angstrom": 0.201, "dopants": {"Gd": {"effective_coordination_number": 4.97, "oxygen_bond_angstrom": 2.27, "share_of_its_oxygens_on_Si": 0.5, "share_of_its_oxygens_on_Hf": 0.5}, "La": {"effective_coordination_number": 5.25, "oxygen_bond_angstrom": 2.432, "share_of_its_oxygens_on_Si": 0.33, "share_of_its_oxygens_on_Hf": 0.67}}, "Si_O_Si_bridges": 42, "oxygens_on_one_Si": 13, "O_O_bonds": 0}, "structure_from_the_learned_potentials": {"cell_angstrom": [10.5, 10.5, 29.0], "elements": "O Si O Si O O O O O O Si O Si O O O O Si O Si O O O Si O O Si O O O O Si Si Si O O Si O Si O O O O O O O Si Si Si O Si O Si Si O Si O O O O Si O Si Si O O O O O O Si O O Hf O O Hf Hf Hf Hf O Hf O O Hf O Hf Hf Hf Hf O Hf O O O Hf O O Hf Hf O O O O O O O O O O O Hf Hf O O O O O Hf O Hf Hf O Hf Hf O O O Hf O O O O O O O Hf O O O O O O O Gd O O O La O Gd O O La La O O O O La Gd O Gd O", "tags": "01110011101001001010010001100110000011100011000111010000011110111111101121121222211212222111122112211222212212121121222121121112222112111112121111111111111111111111", "positions_angstrom": [[3.092, 1.121, 7.437], [10.058, 9.335, 10.507], [5.377, 6.081, 9.463], [7.301, 8.526, 10.983], [2.183, 6.984, 5.646], [3.866, 6.94, 7.687], [1.227, 2.147, 9.444], [9.917, 8.52, 9.127], [2.111, 2.504, 13.81], [9.058, 6.115, 8.355], [2.393, 9.786, 11.01], [5.565, 9.463, 7.279], [1.804, 0.98, 8.403], [9.216, 4.848, 12.448], [3.583, 2.873, 5.623], [0.832, 9.074, 6.284], [8.804, 2.284, 10.37], [8.568, 6.41, 6.845], [2.24, 10.233, 9.427], [7.041, 9.083, 7.84], [3.903, 4.361, 7.92], [6.668, 3.03, 17.528], [1.005, 6.893, 7.958], [4.42, 4.039, 6.406], [9.868, 6.897, 5.955], [7.299, 6.886, 11.08], [6.562, 9.238, 13.749], [9.535, 0.22, 5.276], [8.294, 2.97, 7.906], [0.488, 2.133, 11.909], [3.357, 8.661, 11.557], [8.001, 0.454, 5.809], [0.483, 0.132, 6.011], [3.167, 1.306, 5.832], [6.786, 10.088, 5.071], [8.024, 4.979, 6.222], [2.76, 4.877, 11.533], [5.892, 4.956, 11.923], [5.158, 2.121, 17.606], [7.524, 7.674, 7.087], [7.779, 2.079, 5.63], [0.487, 0.898, 7.458], [7.017, 8.973, 9.464], [1.168, 4.794, 11.906], [7.997, 10.326, 7.338], [5.934, 3.531, 6.613], [3.774, 6.914, 6.042], [8.553, 3.552, 9.404], [2.167, 2.141, 12.254], [0.863, 9.225, 11.468], [7.532, 3.424, 6.554], [3.368, 5.651, 12.805], [3.947, 5.738, 8.793], [5.308, 9.598, 5.682], [4.627, 8.132, 5.33], [0.841, 7.464, 6.434], [4.285, 0.281, 5.264], [7.346, 4.5, 9.79], [6.345, 9.164, 12.111], [10.068, 0.333, 10.044], [10.394, 1.857, 10.386], [4.343, 5.45, 5.578], [10.28, 6.948, 9.016], [6.405, 5.554, 10.561], [10.001, 4.247, 9.856], [10.429, 6.586, 10.582], [3.106, 3.266, 11.523], [2.934, 5.554, 10.059], [8.806, 8.984, 11.488], [1.712, 0.873, 5.2], [10.248, 5.107, 11.241], [7.646, 10.316, 14.259], [3.737, 3.178, 21.922], [8.719, 6.686, 19.752], [8.853, 10.461, 18.445], [8.938, 8.425, 23.877], [4.124, 6.698, 17.386], [10.234, 3.173, 23.505], [2.323, 8.426, 22.404], [4.986, 3.174, 23.506], [6.458, 10.174, 22.114], [4.646, 10.049, 16.328], [8.512, 3.218, 15.398], [8.987, 6.673, 21.919], [3.451, 10.053, 19.677], [8.937, 1.427, 23.876], [10.234, 6.673, 23.504], [10.236, 10.173, 23.506], [7.571, 1.424, 22.401], [6.806, 9.94, 19.272], [7.504, 5.031, 20.26], [7.152, 3.155, 19.624], [3.672, 2.751, 17.226], [8.986, 10.173, 21.919], [3.688, 8.427, 23.88], [7.738, 7.727, 16.329], [6.027, 4.535, 14.786], [3.688, 4.93, 23.881], [2.322, 4.927, 22.405], [3.261, 3.435, 19.389], [8.704, 6.742, 17.77], [0.879, 4.924, 23.927], [3.688, 1.427, 23.879], [8.938, 4.926, 23.877], [1.209, 6.676, 22.116], [2.133, 4.822, 20.359], [8.988, 3.174, 21.918], [6.131, 8.423, 23.925], [7.251, 1.252, 20.239], [6.46, 3.173, 22.116], [5.178, 2.782, 19.254], [4.986, 10.173, 23.506], [0.034, 3.311, 19.924], [10.434, 1.212, 15.386], [6.13, 1.424, 23.927], [4.903, 0.566, 18.262], [1.209, 3.174, 22.117], [1.209, 10.176, 22.117], [7.572, 4.924, 22.401], [1.405, 3.057, 18.506], [2.321, 1.425, 22.405], [1.433, 6.713, 19.757], [1.348, 8.077, 14.283], [7.571, 8.424, 22.402], [10.293, 10.138, 19.732], [8.946, 3.112, 18.762], [8.492, 5.902, 15.328], [3.737, 10.175, 21.921], [4.985, 6.673, 23.505], [6.458, 6.674, 22.114], [3.738, 6.677, 21.921], [10.285, 5.416, 19.787], [3.944, 8.675, 17.627], [0.88, 8.424, 23.929], [0.012, 1.433, 20.452], [2.902, 1.445, 20.223], [7.259, 4.596, 16.253], [7.726, 8.431, 20.212], [4.029, 5.145, 18.54], [0.88, 1.423, 23.929], [5.629, 1.378, 16.13], [6.13, 4.923, 23.927], [10.351, 8.014, 19.803], [3.472, 6.4, 15.522], [7.345, 5.704, 13.353], [7.108, 7.757, 14.199], [2.902, 0.168, 15.848], [5.187, 9.17, 19.936], [10.318, 9.718, 14.049], [1.427, 10.334, 18.561], [1.596, 1.35, 17.004], [2.646, 0.658, 11.874], [2.413, 8.417, 20.314], [3.544, 4.162, 14.874], [0.551, 6.656, 16.048], [1.144, 4.537, 15.308], [9.49, 8.594, 15.768], [1.931, 6.746, 17.871], [5.056, 9.256, 14.425], [8.146, 1.088, 16.347], [3.33, 7.752, 13.576], [6.758, 9.345, 17.163], [10.386, 3.275, 14.216], [6.148, 6.394, 16.869]]}, "structure_after_r2SCAN": {"cell_angstrom": [10.5, 10.5, 29.0], "elements": "O Si O Si O O O O O O Si O Si O O O O Si O Si O O O Si O O Si O O O O Si Si Si O O Si O Si O O O O O O O Si Si Si O Si O Si Si O Si O O O O Si O Si Si O O O O O O Si O O Hf O O Hf Hf Hf Hf O Hf O O Hf O Hf Hf Hf Hf O Hf O O O Hf O O Hf Hf O O O O O O O O O O O Hf Hf O O O O O Hf O Hf Hf O Hf Hf O O O Hf O O O O O O O Hf O O O O O O O Gd O O O La O Gd O O La La O O O O La Gd O Gd O", "tags": "01110011101001001010010001100110000011100011000111010000011110111111101121121222211212222111122112211222212212121121222121121112222112111112121111111111111111111111", "positions_angstrom": [[3.092, 1.121, 7.437], [10.082, 9.314, 10.474], [5.396, 6.055, 9.417], [7.333, 8.473, 10.944], [2.183, 6.984, 5.646], [3.866, 6.94, 7.687], [1.232, 2.133, 9.44], [9.934, 8.513, 9.088], [2.268, 2.488, 13.775], [9.058, 6.115, 8.355], [2.448, 9.74, 10.928], [5.565, 9.463, 7.279], [1.804, 0.98, 8.403], [9.241, 4.782, 12.349], [3.583, 2.873, 5.623], [0.832, 9.074, 6.284], [8.881, 2.34, 10.405], [8.568, 6.41, 6.845], [2.237, 10.213, 9.366], [7.041, 9.083, 7.84], [3.903, 4.361, 7.92], [6.625, 3.026, 17.308], [1.005, 6.893, 7.958], [4.42, 4.039, 6.406], [9.868, 6.897, 5.955], [7.305, 6.843, 11.029], [6.602, 9.235, 13.64], [9.535, 0.22, 5.276], [8.294, 2.97, 7.906], [0.578, 2.027, 11.916], [3.413, 8.579, 11.356], [8.001, 0.454, 5.809], [0.483, 0.132, 6.011], [3.167, 1.306, 5.832], [6.786, 10.088, 5.071], [8.024, 4.979, 6.222], [2.799, 4.791, 11.503], [5.868, 4.882, 11.854], [5.17, 2.097, 17.386], [7.524, 7.674, 7.087], [7.779, 2.079, 5.63], [0.487, 0.898, 7.458], [7.048, 8.956, 9.439], [1.194, 4.701, 11.852], [7.997, 10.326, 7.338], [5.934, 3.531, 6.613], [3.774, 6.914, 6.042], [8.601, 3.565, 9.39], [2.276, 2.071, 12.238], [0.908, 9.221, 11.4], [7.532, 3.424, 6.554], [3.394, 5.561, 12.771], [3.947, 5.738, 8.793], [5.308, 9.598, 5.682], [4.627, 8.132, 5.33], [0.841, 7.464, 6.434], [4.285, 0.281, 5.264], [7.373, 4.486, 9.75], [6.355, 9.148, 12.016], [10.02, 0.32, 10.038], [10.434, 1.814, 10.41], [4.343, 5.45, 5.578], [10.287, 6.936, 9.016], [6.41, 5.512, 10.523], [10.054, 4.285, 9.751], [10.471, 6.584, 10.578], [3.136, 3.185, 11.403], [2.94, 5.529, 10.046], [8.844, 8.909, 11.447], [1.712, 0.873, 5.2], [10.292, 5.079, 11.18], [7.692, 10.316, 14.111], [3.769, 3.193, 21.61], [8.76, 6.672, 19.5], [8.867, 10.478, 18.197], [8.97, 8.44, 23.564], [4.216, 6.727, 17.208], [10.266, 3.189, 23.192], [2.355, 8.441, 22.092], [5.018, 3.189, 23.194], [6.49, 10.189, 21.802], [4.639, 10.066, 16.119], [8.619, 3.299, 15.335], [9.019, 6.688, 21.607], [3.504, 10.013, 19.395], [8.969, 1.442, 23.564], [10.266, 6.688, 23.192], [10.268, 10.188, 23.193], [7.604, 1.439, 22.089], [6.808, 9.943, 19.025], [7.519, 5.038, 19.973], [7.062, 3.163, 19.399], [3.604, 2.536, 17.029], [9.018, 10.188, 21.607], [3.721, 8.442, 23.568], [7.798, 7.761, 16.152], [6.164, 4.579, 14.899], [3.72, 4.946, 23.568], [2.354, 4.942, 22.093], [3.205, 3.4, 19.102], [8.699, 6.536, 17.52], [0.911, 4.939, 23.615], [3.72, 1.442, 23.567], [8.97, 4.941, 23.565], [1.241, 6.691, 21.804], [2.346, 4.94, 20.045], [9.02, 3.189, 21.606], [6.163, 8.438, 23.612], [7.273, 1.278, 19.959], [6.492, 3.189, 21.804], [5.137, 2.799, 19.022], [5.018, 10.188, 23.194], [-0.101, 3.291, 19.619], [10.419, 1.231, 15.162], [6.162, 1.439, 23.615], [5.04, 0.548, 18.067], [1.241, 3.189, 21.805], [1.241, 10.191, 21.804], [7.605, 4.939, 22.089], [1.336, 3.091, 18.281], [2.353, 1.44, 22.093], [1.449, 6.729, 19.528], [1.378, 8.014, 14.116], [7.604, 8.44, 22.089], [10.3, 10.125, 19.47], [8.841, 3.192, 18.423], [8.629, 5.934, 15.153], [3.769, 10.19, 21.609], [5.017, 6.688, 23.193], [6.49, 6.689, 21.802], [3.77, 6.692, 21.608], [10.343, 5.394, 19.596], [3.967, 8.732, 17.466], [0.912, 8.44, 23.616], [-0.011, 1.435, 20.158], [2.917, 1.432, 19.895], [7.508, 4.686, 16.311], [7.77, 8.416, 19.907], [4.013, 4.911, 17.865], [0.912, 1.438, 23.616], [5.589, 1.385, 15.882], [6.162, 4.938, 23.614], [10.352, 8.0, 19.464], [3.65, 6.496, 15.357], [7.358, 5.598, 13.335], [7.146, 7.754, 14.103], [2.857, 0.028, 15.616], [5.228, 9.115, 19.701], [10.405, 9.707, 13.942], [1.429, 10.293, 18.327], [1.566, 1.312, 16.771], [2.736, 0.582, 11.832], [2.424, 8.43, 20.037], [3.657, 4.164, 15.0], [0.603, 6.648, 15.915], [1.251, 4.535, 15.258], [9.564, 8.613, 15.685], [2.052, 6.763, 17.689], [5.096, 9.262, 14.287], [8.139, 1.138, 16.146], [3.393, 7.71, 13.436], [6.794, 9.361, 16.937], [10.464, 3.332, 14.082], [6.239, 6.502, 16.775]]}, "run_times": ["melt and quench of 2 cells with the learned potential PET-MAD, 64 runs (164 atoms): 2,233 to 5,214 s each on 4 vCPUs (AMD EPYC, Intel Xeon).", "r²SCAN relaxation in VASP, 128 runs (164 atoms): 1,324 to 6,794 s each on 16 vCPUs (AMD EPYC, Intel Xeon).", "HSE06 single point in VASP, 4 runs (164 atoms): 1,535 to 2,508 s each on 16 vCPUs (AMD EPYC)."]}